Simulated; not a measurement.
{"formula": "C14H14Cl2N4Zn", "space_group": "P2_1", "property": "electric field gradients and quadrupole couplings", "method": {"name": "r²SCAN+rVV10", "program": "dft", "known_error": "In our tests on 74 crystals, 83 quadrupole couplings of various elements lay typically 10% from the measured ones, and within 25% four times in five, though small ones can be far off."}, "notes": ["The gradients are for atoms at rest. Vzz is the tensor's principal value of largest size. A coupling is the size of eQVzz/h, for the isotope's tabulated quadrupole moment Q (Stone, IAEA, INDC(NDS)-0833, 2021). A site's number counts its element's sites in the structure's order.", "Our tests had no ²H, and no ¹⁴N in a molecule. Where water or a CH₃, NH₃ or NH₄ group turns, a measured coupling is an average, and can be far smaller.", "The remaining notes are on the crystal's structure and ground state.", "The gap in r²SCAN+rVV10 is typically 20 to 30% too narrow, by our tests."], "caution": "Some of these results are doubtful; see the notes after them.", "structure": {"cell": {"a": 7.494, "b": 10.89, "c": 8.915, "beta": 96.53}, "sites": [["Zn", "2a", 0.1918, -0.0004, 0.2996], ["C", "2a", 0.0547, 0.279, 0.7532], ["C", "2a", 0.1445, 0.4775, 0.231], ["C", "2a", 0.1459, 0.5524, 0.9638], ["C", "2a", 0.1966, 0.489, 0.3849], ["C", "2a", 0.1981, 0.2351, 0.8521], ["C", "2a", 0.2101, 0.5586, 0.1296], ["C", "2a", 0.2469, 0.3323, 0.9476], ["C", "2a", 0.2565, 0.9563, 0.6284], ["C", "2a", 0.3122, 0.5824, 0.439], ["C", "2a", 0.3273, 0.6519, 0.1844], ["C", "2a", 0.3567, 0.8917, 0.7437], ["C", "2a", 0.3773, 0.6649, 0.3389], ["C", "2a", 0.4642, 0.814, 0.6701], ["C", "2a", 0.4993, 0.7681, 0.3993], ["N", "2a", 0.0173, 0.3952, 0.7871], ["N", "2a", 0.1361, 0.4266, 0.9069], ["N", "2a", 0.2977, 0.9198, 0.4933], ["N", "2a", 0.4265, 0.8333, 0.521], ["H", "2a", 0.0234, 0.7336, 0.3399], ["H", "2a", 0.0103, 0.5907, 0.9422], ["H", "2a", 0.0536, 0.404, 0.1908], ["H", "2a", 0.1459, 0.4246, 0.4624], ["H", "2a", 0.1576, 0.0275, 0.6334], ["H", "2a", 0.2329, 0.6058, 0.898], ["H", "2a", 0.2588, 0.1453, 0.8568], ["H", "2a", 0.3498, 0.5916, 0.5597], ["H", "2a", 0.353, 0.9025, 0.8636], ["H", "2a", 0.3508, 0.3415, 0.0406], ["H", "2a", 0.3772, 0.7167, 0.1064], ["H", "2a", 0.3694, 0.2335, 0.5529], ["H", "2a", 0.4352, 0.2473, 0.2887], ["H", "2a", 0.4805, 0.3343, 0.689], ["Cl", "2a", 0.0778, 0.1775, 0.3696], ["Cl", "2a", 0.3943, 0.0206, 0.1349]], "relaxed_in": "r²SCAN+rVV10", "starting_structure": "a measured one from the Crystallography Open Database"}, "values": {"sites": {"Zn": {"Vzz_1e21_V_per_m2": -0.66, "asymmetry": 0.86, "isotope": "67Zn", "quadrupole_coupling_size_MHz": 1.94, "highest_NQR_line_MHz": 0.524}, "C1": {"Vzz_1e21_V_per_m2": -2.47, "asymmetry": 0.66}, "C2": {"Vzz_1e21_V_per_m2": 2.83, "asymmetry": 0.09}, "C3": {"Vzz_1e21_V_per_m2": 3.7, "asymmetry": 0.24}, "C4": {"Vzz_1e21_V_per_m2": 3.21, "asymmetry": 0.07}, "C5": {"Vzz_1e21_V_per_m2": 1.45, "asymmetry": 0.42}, "C6": {"Vzz_1e21_V_per_m2": 2.34, "asymmetry": 0.69}, "C7": {"Vzz_1e21_V_per_m2": -2.65, "asymmetry": 0.19}, "C8": {"Vzz_1e21_V_per_m2": -2.4, "asymmetry": 0.66}, "C9": {"Vzz_1e21_V_per_m2": 2.87, "asymmetry": 0.13}, "C10": {"Vzz_1e21_V_per_m2": 2.55, "asymmetry": 0.17}, "C11": {"Vzz_1e21_V_per_m2": 1.46, "asymmetry": 0.43}, "C12": {"Vzz_1e21_V_per_m2": 2.49, "asymmetry": 0.57}, "C13": {"Vzz_1e21_V_per_m2": -2.75, "asymmetry": 0.19}, "C14": {"Vzz_1e21_V_per_m2": 3.73, "asymmetry": 0.38}, "N1": {"Vzz_1e21_V_per_m2": 7.81, "asymmetry": 0.37, "isotope": "14N", "quadrupole_coupling_size_MHz": 3.86, "highest_NQR_line_MHz": 3.25}, "N2": {"Vzz_1e21_V_per_m2": -7.11, "asymmetry": 0.66, "isotope": "14N", "quadrupole_coupling_size_MHz": 3.52, "highest_NQR_line_MHz": 3.22}, "N3": {"Vzz_1e21_V_per_m2": 7.68, "asymmetry": 0.32, "isotope": "14N", "quadrupole_coupling_size_MHz": 3.8, "highest_NQR_line_MHz": 3.15}, "N4": {"Vzz_1e21_V_per_m2": -7.02, "asymmetry": 0.72, "isotope": "14N", "quadrupole_coupling_size_MHz": 3.47, "highest_NQR_line_MHz": 3.23}, "H1": {"Vzz_1e21_V_per_m2": 2.84, "asymmetry": 0.09, "isotope": "2H", "quadrupole_coupling_size_MHz": 0.196, "highest_NQR_line_MHz": 0.152}, "H2": {"Vzz_1e21_V_per_m2": 2.61, "asymmetry": 0.09, "isotope": "2H", "quadrupole_coupling_size_MHz": 0.181, "highest_NQR_line_MHz": 0.14}, "H3": {"Vzz_1e21_V_per_m2": 2.83, "asymmetry": 0.06, "isotope": "2H", "quadrupole_coupling_size_MHz": 0.196, "highest_NQR_line_MHz": 0.15}, "H4": {"Vzz_1e21_V_per_m2": 2.86, "asymmetry": 0.05, "isotope": "2H", "quadrupole_coupling_size_MHz": 0.197, "highest_NQR_line_MHz": 0.15}, "H5": {"Vzz_1e21_V_per_m2": 2.91, "asymmetry": 0.07, "isotope": "2H", "quadrupole_coupling_size_MHz": 0.201, "highest_NQR_line_MHz": 0.154}, "H6": {"Vzz_1e21_V_per_m2": 2.64, "asymmetry": 0.08, "isotope": "2H", "quadrupole_coupling_size_MHz": 0.183, "highest_NQR_line_MHz": 0.141}, "H7": {"Vzz_1e21_V_per_m2": 2.99, "asymmetry": 0.07, "isotope": "2H", "quadrupole_coupling_size_MHz": 0.207, "highest_NQR_line_MHz": 0.159}, "H8": {"Vzz_1e21_V_per_m2": 2.83, "asymmetry": 0.08, "isotope": "2H", "quadrupole_coupling_size_MHz": 0.195, "highest_NQR_line_MHz": 0.15}, "H9": {"Vzz_1e21_V_per_m2": 2.9, "asymmetry": 0.08, "isotope": "2H", "quadrupole_coupling_size_MHz": 0.201, "highest_NQR_line_MHz": 0.154}, "H10": {"Vzz_1e21_V_per_m2": 2.99, "asymmetry": 0.08, "isotope": "2H", "quadrupole_coupling_size_MHz": 0.206, "highest_NQR_line_MHz": 0.159}, "H11": {"Vzz_1e21_V_per_m2": 2.84, "asymmetry": 0.08, "isotope": "2H", "quadrupole_coupling_size_MHz": 0.197, "highest_NQR_line_MHz": 0.151}, "H12": {"Vzz_1e21_V_per_m2": 2.55, "asymmetry": 0.07, "isotope": "2H", "quadrupole_coupling_size_MHz": 0.176, "highest_NQR_line_MHz": 0.135}, "H13": {"Vzz_1e21_V_per_m2": 2.81, "asymmetry": 0.1, "isotope": "2H", "quadrupole_coupling_size_MHz": 0.194, "highest_NQR_line_MHz": 0.15}, "H14": {"Vzz_1e21_V_per_m2": 2.61, "asymmetry": 0.07, "isotope": "2H", "quadrupole_coupling_size_MHz": 0.18, "highest_NQR_line_MHz": 0.139}, "Cl1": {"Vzz_1e21_V_per_m2": 10.9, "asymmetry": 0.04, "Vzz_axis": "towards a neighbouring Zn", "isotope": "35Cl", "quadrupole_coupling_size_MHz": 21.6, "highest_NQR_line_MHz": 10.8}, "Cl2": {"Vzz_1e21_V_per_m2": 10.9, "asymmetry": 0.07, "Vzz_axis": "towards a neighbouring Zn", "isotope": "35Cl", "quadrupole_coupling_size_MHz": 21.5, "highest_NQR_line_MHz": 10.8}}}, "ground_state": {"method": "r²SCAN+rVV10", "program": "dft", "energy_above_hull_meV_per_atom": 222, "magnetic_order": "none"}, "notes_on_the_results": {"notes": ["By Löwdin's projections, Cl1's p orbital along the axis of Vzz holds 1.81 electrons, and the two across it 1.95 each on average; Cl2's p orbital along the axis of Vzz holds 1.81 electrons, and the two across it 1.95 each on average. These counts move charge from anions to cations, so they compare only between sites with like neighbours, and to about 0.03 electron. In our tests an imbalance of under 0.2 electron followed the gradient poorly.", "Where the asymmetry is near 1, Vzz's sign and axis say little."]}, "run_times": {"this_property": ["r²SCAN+rVV10 single point with electric field gradients (70 atoms, 60 k-points): 48 s on 16 vCPUs (AMD EPYC).", "r²SCAN+rVV10 single point (70 atoms, 60 k-points): 54 s on 16 vCPUs (AMD EPYC).", "Together these used 27 vCPU-minutes."]}}